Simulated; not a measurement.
{"formula": "La2Au2Sn", "space_group": "P4/mbm", "property": "band gap", "method": {"name": "HSE06, without phonons or spin–orbit coupling", "program": "dft", "known_error": "In our tests HSE06 closed several narrow gaps, of up to 0.3 eV, and an optical one of 0.75 eV. A zero can also be false where the real crystal has a lower symmetry."}, "structure": {"cell": {"a": 8.141, "c": 4.031}, "sites": [["La", "4g", 0.1757, 0.6757, 0], ["Au", "4h", 0.3758, 0.8758, 0.5], ["Sn", "2b", 0, 0, 0.5]], "relaxed_in": "r²SCAN", "starting_structure": "a calculated one from the Open Quantum Materials Database"}, "values": {"band_gap_eV": 0.0, "band_gap_with_spin_orbit_eV": null}, "ground_state": {"method": "r²SCAN", "program": "dft", "energy_above_hull_meV_per_atom": 8, "band_gap_eV": 0.0, "band_gap_with_spin_orbit_eV": 0.0, "magnetic_order": "none"}, "notes_on_the_results": {"notes": ["HSE06 with spin–orbit coupling wasn't run, since so plain a metal would have no gap with it either."]}, "run_times": {"this_property": ["HSE06 single point with band energies (10 atoms, 64 k-points, bands at 6 k-points): 35 s on 16 vCPUs (AMD EPYC)."]}}